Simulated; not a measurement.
{"formula": "Ag2P2O5F2", "space_group": "C2/c", "property": "large polarons", "method": {"name": "r²SCAN+rVV10, by Fröhlich's model and Feynman's solution of it, from the band masses, the Born charges and the vibrations at Γ, with the response to a field in r²SCAN", "program": "dft", "known_error": "In our tests on six simple semiconductors and halides, the electrons' coupling lay within 20% of the value that follows from measurements in five (listed by Devreese, arXiv:cond-mat/0004497) and was half of it in CuCl (whose measured phonon we took from memory), and holes, edges of d or f bands and compounds of Pb, Bi or Po weren't tested."}, "notes": ["Masses are in electron masses, at the polar phonons' energy from each band edge, and α is the Fröhlich coupling. The model leaves out short-range forces, which can trap a carrier whatever its α.", "The remaining notes are on the crystal's structure and ground state.", "r²SCAN+rVV10 puts Cu's and Ag's filled d levels too high, so such a compound's gap is typically 0.8 to 1.5 eV too narrow, and can close."], "caution": "Some of these results are doubtful; see the notes after them.", "structure": {"cell": {"a": 11.863, "b": 7.425, "c": 6.522, "beta": 90.94}, "sites": [["Ag", "8f", 0.1389, 0.1289, 0.3741], ["P", "8f", 0.1043, 0.2924, 0.8688], ["O", "4e", 0, 0.6158, 0.25], ["O", "8f", 0.0628, 0.177, 0.0388], ["O", "8f", 0.1864, 0.2136, 0.7233], ["F", "8f", 0.1559, 0.4684, 0.9595]], "relaxed_in": "r²SCAN+rVV10", "starting_structure": "a guess, made by putting other elements into another crystal's structure, and relaxing or resizing it with learned potentials"}, "values": {"electron_frohlich_coupling": 2.61, "electron_polaron_binding_meV": 112, "electron_polaron_mass_m_e": 0.83, "hole_frohlich_coupling": 8.78, "hole_polaron_binding_meV": null, "hole_polaron_mass_m_e": null, "mean_longitudinal_polar_phonon_meV": 41}, "ground_state": {"method": "r²SCAN+rVV10", "program": "dft", "energy_above_hull_meV_per_atom": 2, "magnetic_order": "none"}, "notes_on_the_results": {"notes": ["ε∞ is 2.82 and ε₀ is 5.90, and 1/ε∞ − 1/ε₀, as a mean over directions, is 0.185. The longitudinal polar modes that screen most lie between 14 and 153 meV. One mean stands for them only roughly.", "Electrons, at Γ: the conductivity mass is 0.49, and α uses ⟨√m⟩² = 0.49. Summed over the polar modes, α is 2.61, and with a mean phonon of 41 meV the length √(ħ/2mω) is 13.7 Å. The polaron is bound by 112 meV, and its mass is 0.83.", "Holes, at Γ: the conductivity mass is 4.0, and α uses ⟨√m⟩² = 5.3. Summed over the polar modes, α is 8.78, and with a mean phonon of 41 meV the length √(ħ/2mω) is 4.2 Å. The polaron is bound by 451 meV, and its mass is 1000. With the band's anisotropy, the coupling is taken to add to the polaron's mass as α = 11.73 would in a round band. By direction and band, the masses run from about 1.8 to 20 or more, so one mass stands for them only roughly. The polaron's binding and mass count as no value, since so strongly coupled a carrier may well trap itself and hop, which a large polaron's model doesn't describe."]}, "run_times": {"this_property": ["r²SCAN+rVV10 finite-difference Γ-point phonons with their ground state (22 atoms, 50 k-points): 5.5 min on 16 vCPUs (Intel Xeon).", "r²SCAN DFPT permittivity and Born charges with their ground state (22 atoms, 50 k-points, further k-points of its own for the field's response): 1.9 min on 16 vCPUs (Intel Xeon).", "r²SCAN+rVV10 single point with band energies (22 atoms, 30 k-points, bands at 105 k-points): 24 s on 16 vCPUs (Intel Xeon).", "Together these used 2.1 vCPU-hours."]}}